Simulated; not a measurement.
{"formula": "BeGeAs2", "space_group": "I-42d", "property": "band gap's change with temperature", "method": {"name": "the non-adiabatic theory of Allen, Heine and Cardona, with r²SCAN's electrons and harmonic phonons from displaced atoms in a supercell, and a learned potential's thermal expansion", "program": "VASP 6.6.1, with our DFT code for the Born charges, the electronic permittivity and the expansion's effect on the gap; UPET 0.3.1 for the learned potentials; phonopy 4.13.0 to test the phonons; and our own scripts for the force constants, the longest polar waves, Fröhlich's estimate and the expansion", "known_error": "In our tests on tetrahedral group IV, III–V and II–VI semiconductors, 12 slopes near 300 K were typically 12% off measurement, mostly too gentle, and 15 zero-point shifts 40% off (most against the values in Miglio et al., arXiv:2011.12765), mostly too large in size, but other crystals may err far more: in LiH the method missed nearly all of the gap's measured fall from 0 to 300 K."}, "notes": ["Each shift, and each change of the cell, is from the static crystal, whose atoms are at rest. A band edge's shift is positive upward in energy. The edges' wave vectors are the ground state's, and a real or warm crystal may order its valleys otherwise. Excitons, spin–orbit coupling and the phonons' anharmonicity are left out.", "The thermal expansion is by the quasi-harmonic approximation to first order, in the learned potential PET-OMAD, on a structure that the potential relaxed and DFT didn't. Its strains are put on the cell that is given, and DFT gives their effect on the gap.", "Such potentials' expansions are typically 10 to 20% off measurement, and sometimes far more, and they often err on which axis expands more.", "The phonons were calculated in one supercell, of 64 atoms and with one wave vector for its electrons, and interpolated to a mesh of 14×14×14, with a correction for longer polar waves.", "Fröhlich's binding, αħω, is what the field of the polar phonons alone would give a carrier at its band edge, and is only for comparison. Its mass is the square of the mean of √m over directions and over the edge's bands, a polar phonon's energy from the edge.", "A band edge's k is in the reciprocal vectors of the cell that is given.", "The gap at 300 K is the ground state's gap plus the shift, so it has that gap's error."], "structure": {"cell": {"a": 5.4, "c": 10.849}, "sites": [["Be", "4a", 0, 0, 0], ["Ge", "4b", 0, 0, 0.5], ["As", "8d", 0.2217, 0.25, 0.125]], "relaxed_in": "r²SCAN", "starting_structure": "a calculated one from the Materials Project"}, "values": {"slope_at_300_K_meV_per_K": -0.27, "zero_point_shift_meV": -53, "shift_at_300_K_meV": -108, "change_from_0_to_300_K_meV": -55, "band_gap_at_300_K_in_r²SCAN_eV": 0.81, "by_vibrations_at_a_fixed_lattice": {"slope_at_300_K_meV_per_K": -0.3, "zero_point_shift_meV": -62, "shift_at_300_K_meV": -120}, "by_thermal_expansion": {"slope_at_300_K_meV_per_K": 0.02, "zero_point_shift_meV": 9, "shift_at_300_K_meV": 13}, "valence_edge_at_a_fixed_lattice": {"at": "Γ", "slope_at_300_K_meV_per_K": 0.12, "zero_point_shift_meV": 26, "shift_at_300_K_meV": 48}, "conduction_edge_at_a_fixed_lattice": {"at": "a point near k = (0, 0, 0.89)", "slope_at_300_K_meV_per_K": -0.18, "zero_point_shift_meV": -36, "shift_at_300_K_meV": -72}, "frohlich_coupling": {"hole": 0.092, "electron": 0.091}, "frohlich_binding_meV": {"hole": 3, "electron": 3}, "frohlich_mass_m_e": {"hole": 0.35, "electron": 0.33}, "mean_electronic_permittivity": 11.1, "mean_static_permittivity": 12.2, "mean_polar_phonon_meV": 36, "mean_phonon_meV": 33, "rms_displacement_along_one_axis_pm": {"Be": {"0 K": 6.7, "300 K": 9.2}, "Ge": {"0 K": 3.9, "300 K": 7.8}, "As": {"0 K": 3.9, "300 K": 7.7}}, "volume_change_in_a_learned_potential_percent": {"0 K": 0.67, "300 K": 0.96}, "axes_change_at_300_K_in_a_learned_potential_percent": {"a": 0.31, "c": 0.33}}, "ground_state": {"method": "r²SCAN", "program": "our DFT code", "energy_above_hull_meV_per_atom": 0, "band_gap_eV": 0.92, "magnetic_order": "none"}, "notes_on_the_results": {"notes": ["A second learned potential, PET-MAD, gives its own expansion, likewise of a structure that it relaxed, which moves the gap by +7 meV at 0 K and +11 meV at 300 K, with a slope of +0.022 meV/K.", "Halving that mesh moves the shifts at 0 and 300 K by 4 and 1 meV, and the slope by 0.01 meV/K.", "In VASP's runs for the vibrations, the gap between the wave vectors of the ground state's edges is 0.91 eV before any shift.", "The remaining notes are on the crystal's structure and ground state.", "At its size, the gap in r²SCAN is typically 20 to 40% too narrow, by our tests, and can be under half the real one."]}, "run_times": {"this_property": ["Our DFT code, r²SCAN single point, 8 runs (8 atoms): from 7 s (147 k-points) to 12 s (245 k-points) on 4 vCPUs (AMD EPYC), summing to 84 s.", "Our DFT code, r²SCAN DFPT permittivity and Born charges with their ground state (8 atoms, 147 k-points, 8×8×8 k-mesh for the density and further k-points of its own for the field's response): 44 s on 16 vCPUs (AMD EPYC).", "The learned potential PET-OMAD, relaxation, and quasi-harmonic phonons in supercells (8-atom unit cell): 2.4 min on 4 vCPUs (AMD EPYC).", "Our DFT code, r²SCAN single point with band energies, 8 runs (8 atoms, 147 k-points): from 9 s (bands at 10 k-points) to 16 s (bands at 43 k-points) on 4 vCPUs (AMD EPYC), summing to 1.8 min.", "The learned potential PET-MAD, relaxation, and quasi-harmonic phonons in supercells (8-atom unit cell): 3.6 min on 4 vCPUs (AMD EPYC)."]}}